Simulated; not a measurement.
{"property": "capture of carriers at a defect's level", "host": "4H-SiC", "formula": "SiC", "space_group": "P6_3mc", "defect": "Al on a site of Si next to Sc on a site of Si", "symbol": "Al_Si–Sc_Si", "level": "(0/-1)", "lies_on": "the hexagonal site of Si and the quasi-cubic site of Si", "series": ["Capture at the levels of Al_Si–Sc_Si in 4H-SiC", "Capture at the (0/-1) level of Al_Si in 4H-SiC, alone and with a neighbouring defect", "Capture at the (0/-1) level of Sc_Si in 4H-SiC, alone and with a neighbouring defect"], "method": "Every value is calculated by DFT, and not measured, in our plane-wave PAW DFT code. Each is under its method's name: the screened hybrid HSE06; DD-r²SCAN, which is r²SCAN with a share of 1/ε∞ = 0.151 of unscreened exact exchange; the middle-range hybrid HISS; or plain r²SCAN, whose gap is too narrow. The cell has 160 sites, on r²SCAN's lattice, with a shifted 2×2×2 k-mesh and smooth cutoffs centred on 390 eV (HSE06, DD-r²SCAN, HISS and r²SCAN). Each charge's start came from a search of many sites, shapes and spins in r²SCAN and HSE06, on an earlier build. HSE06 relaxed those starts. To find two states that a downhill path joins, one charge's structure is then given the other charge and relaxed. Each method relaxed both states at those spins, and followed each along the line through the minima, with closed shells kept unpolarised. Lower electronic states were searched for at both minima's structures, and not at the other points. The points take a looser SCF tolerance than the default, which moved a test's energy by under 0.2 meV. Where the carrier leaves its orbital on the defect, the difference of the two curves is extended as a straight line. Levels have Kumagai and Oba's correction (Phys. Rev. B 89, 195205), and count from that method's own band edges. The ions beyond the cell are added, as a second vibration that a point charge displaces, to the relaxation energies, Huang–Rhys factors, light, barriers and cross-sections. Cross-sections follow Alkauskas, Yan and Van de Walle (Phys. Rev. B 90, 075202), on each method's anharmonic curves. All take HSE06's electron–phonon coupling with the bands within 26 meV of the edge, uncorrected for the cell's charge, and a point charge's Sommerfeld factor at HSE06's harmonic mean mass. That analysis is by our own code. There is no spin–orbit coupling, dispersion term, vibrational entropy or narrowing of the gap by vibrations.", "lab_check": {"result": "This kind missed most of the marks that were set before it was compared with measurements. Only its levels passed. The figures are HSE06's, mostly for Si, Ge and GaN, and no gate oxide or silicon nitride was checked.", "levels": "Passed in HSE06 and DD-r²SCAN, and missed in the other two. 55 of 57 were found, and missed by 0.13 eV on average (10% of the gap), and by up to 0.67. DD-r²SCAN's missed by 0.13, HISS's by 0.18 and r²SCAN's by 0.28. Differences within a host missed by 0.14 eV, which is 90% of their mean size, though those over 0.2 eV had the right sign in 93% of pairs. The only three in oxides (Ga₂O₃ and ZnO) were all about 0.4 eV too shallow (34 to 71% of their depth). HSE06's gaps of GaN and AlN are 8% too narrow, and the other hybrids' 5 to 16% too wide. Oxides' gaps may be further off.", "relaxation_energies": "Missed. 20 were too large by 0.17 eV on average (53% of the measured mean), as an offset and not a factor, and the other hybrids' were larger still. In GaN about 0.07 eV of that comes from how the measured ones are defined. Changes within a host were good to 28%, and those over 0.1 eV had the right sign in 96% of pairs. Ten phonon energies were 37% too low, largely as they leave out the ions beyond the cell.", "light": "Missed. All 16 energies were too low, by 0.45 eV on average (17%; DD-r²SCAN's missed by 12% and HISS's by 11%) and by up to 1.3 in ZnO, though changes over 0.2 eV within a host all had the right sign. Ten widths in GaN were within 11% on average, but their order was unreliable.", "cross_sections": "Missed badly. 30 of 44 got a value. The 16 that release under three times their relaxation energy were off by a median factor of 10, and by up to 10⁵. The other 14 were off by a median factor of about 6,000, and by up to 10¹⁰ or more, nearly all too low, as were all 7 at attractive centres.", "barriers": "Missed. The cross-sections' own had a value for only 11, which missed by 0.02 eV on average, or as much as their size. Of the 16 classical barriers on the curves, 8 were under 0.1 eV, and the rest were 0.12 to 2.3 eV. So a high barrier or a small cross-section here doesn't show that the real capture is slow."}, "known_error": "A random sample, of 69 levels of 25 defects, was repeated in HSE06 in a cell about twice as large, at one k-point. In gaps over 2 eV the levels moved by 0.3% of the gap on average, the relaxation energies by 1.5% of their mean and the barriers by 5% of theirs. In narrower gaps those were 1.3%, 7% and 27%, the last mostly in a few cases. Cross-sections typically moved under twofold, but at worst by over 10⁵ (in Ge). By the later, fuller set of those repeats, about one in nine distances between the minima, and one in seven Huang–Rhys factors, moved by 10% or more. Searching 26 crossings in all coordinates changed their barriers by about 20% of their mean, and lowered 5 by over 0.1 eV. In a small cell, VASP's HSE06 repeated 172 sums of the two relaxation energies to 0.3% of their mean in the wider gaps, and to 0.5% in the narrower. In one more it ended in another electronic state, and was 55% higher. A barrier that rests on an extended curve is rough. Searching 61 defects again, with three times the random moves, found a lower state at 7 of their 183 stable charges (4%).", "definitions": "Q is the mass-weighted distance along the straight line from the higher charge's minimum (x = 0) to the lower's (x = 1). A charge's relaxation energy is its energy at the other's structure above its own minimum. Its phonon energy is from the cell's curvature along Q about that minimum, and its Huang–Rhys factor counts the phonons in its relaxation. A barrier on the curves is the least classical energy at which the two states meet, with the carrier at its band's edge. Tunnelling or a crossing off the line can make a real activation energy far lower, and a repulsive centre's field adds to it. Marcus's is (released − λ)²/4λ, for the mean relaxation energy λ, where the two are within twofold. A capture is inverted if it releases more than the final charge's relaxation energy. Light's energies are vertical ones, between the level and that band's edge. They're given where they lie in the gap and both charges keep the carrier on the defect, and don't show that it glows. A width is at half height, for a Gaussian. It takes one vibration along the line for all those in the cell, and so is narrower than they would give wherever soft and stiff ones both take part. A cross-section is for direct capture by many phonons alone, into one final structure, and is the coefficient over √(3kT/m), with the density-of-states mass. It leaves out capture through excited or hydrogen-like states, other vibrations, Auger capture and light, so a real one can be far larger. The carrier is taken to be in its band, though many oxides trap holes by themselves. A host's atom between the sites, with an empty site beside it, has sometimes just swung aside by about 1 Å, with its bonds whole. A small v is a vacancy.", "notes_with_values_in_HSE06_unless_they_name_another_method": ["Some of these results are doubtful; see the notes after them."], "band_gap_eV": {"HSE06": 3.14, "DD-r²SCAN": 3.5, "HISS": 3.68, "r²SCAN": 2.61}, "level_above_valence_band_eV": {"HSE06": 0.35, "DD-r²SCAN": 0.51, "HISS": 0.57, "r²SCAN": 0.13}, "distance_between_the_minima_u½Å": {"HSE06": 1.05, "DD-r²SCAN": 1.07, "HISS": 1.1, "r²SCAN": 0.52}, "longest_move_of_an_atom_Å": {"HSE06": 0.14, "DD-r²SCAN": 0.14, "HISS": 0.14, "r²SCAN": 0.05}, "part_of_each_relaxation_energy_from_ions_beyond_the_cell_eV": 0.09, "states": [{"charge": 0, "net_spin_μB": 0, "structure_in_HSE06": "One Sc lies on a 4-fold site of Si, with 5 C at 2.09 to 2.88 Å. One Al lies on a 4-fold site of Si, with 4 C at 1.95 to 2.00 Å. Those two atoms are 2.98 Å apart.", "relaxation_energy_eV": {"HSE06": 0.3, "DD-r²SCAN": 0.34, "HISS": 0.47, "r²SCAN": 0.12}, "phonon_energy_meV": {"HSE06": 46, "DD-r²SCAN": 48, "HISS": 53, "r²SCAN": 34}, "Huang_Rhys_factor": {"HSE06": 5.4, "DD-r²SCAN": 5.9, "HISS": 7.9, "r²SCAN": 1.7}}, {"charge": -1, "net_spin_μB": 1, "structure_in_HSE06": "One Sc lies on a 4-fold site of Si, with 4 C at 2.10 to 2.17 Å. One Al lies on a 4-fold site of Si, with 4 C at 1.95 to 1.99 Å. Those two atoms are 3.00 Å apart.", "relaxation_energy_eV": {"HSE06": 0.4, "DD-r²SCAN": 0.43, "HISS": 0.51, "r²SCAN": 0.16}, "phonon_energy_meV": {"HSE06": 50, "DD-r²SCAN": 51, "HISS": 55, "r²SCAN": 47}, "Huang_Rhys_factor": {"HSE06": 7.0, "DD-r²SCAN": 7.4, "HISS": 8.4, "r²SCAN": 2.2}}], "electron_capture": {"reaction": "Al_Si–Sc_Si(0) + e⁻ → Al_Si–Sc_Si(-1)", "centre": "neutral", "energy_released_eV": {"HSE06": 2.79, "DD-r²SCAN": 2.99, "HISS": 3.11, "r²SCAN": 2.48}, "barrier_rests_on_an_extended_curve_in": "HSE06, DD-r²SCAN, HISS and r²SCAN", "barrier_on_the_curves_eV": {"HSE06": "over 2.5", "DD-r²SCAN": "over 2.5", "HISS": "over 2.5", "r²SCAN": "over 2.5"}, "Marcus's_barrier_eV": {"HSE06": "over 2.5", "DD-r²SCAN": "over 2.5", "HISS": "over 2.5", "r²SCAN": "over 2.5"}, "emitted_light_eV": {"HSE06": 2.39, "DD-r²SCAN": 2.56, "HISS": 2.6, "r²SCAN": 2.32}, "its_width_at_0_K_eV": {"HSE06": 0.37, "DD-r²SCAN": 0.39, "HISS": 0.43, "r²SCAN": 0.29}, "absorbed_light_that_frees_the_carrier_eV": {"HSE06": 3.09, "DD-r²SCAN": 3.33, "HISS": 3.58, "r²SCAN": 2.6}, "doubts_on_the_cross_section": "In HSE06 the capture releases over three times its relaxation energy, where one vibration gives far too little, and other routes usually take over.", "direct_multiphonon_cross_section_at_300_K_cm²": {"HSE06": "under 1e-24", "DD-r²SCAN": "under 1e-24", "HISS": "under 1e-24", "r²SCAN": "under 1e-24"}, "in_HSE06": {"coupling_eV_per_u½Å": 0.015, "coupling_taken_at": "Al_Si–Sc_Si(0)", "Sommerfeld_factor_at_300_K": 1.0}}, "hole_capture": {"reaction": "Al_Si–Sc_Si(-1) + h⁺ → Al_Si–Sc_Si(0)", "centre": "attractive", "energy_released_eV": {"HSE06": 0.35, "DD-r²SCAN": 0.51, "HISS": 0.57, "r²SCAN": 0.13}, "barrier_rests_on_an_extended_curve_in": "HSE06, DD-r²SCAN and HISS", "barrier_on_the_curves_eV": {"HSE06": 0.0, "DD-r²SCAN": 0.02, "HISS": 0.01, "r²SCAN": 0.0}, "Marcus's_barrier_eV": {"HSE06": 0.0, "DD-r²SCAN": 0.01, "HISS": 0.0, "r²SCAN": 0.0}, "emitted_light_eV": {"DD-r²SCAN": 0.17, "HISS": 0.1}, "absorbed_light_that_frees_the_carrier_eV": {"HSE06": 0.75, "DD-r²SCAN": 0.94, "HISS": 1.08, "r²SCAN": 0.29}, "doubts_on_the_cross_section": "A value over 2.6e-14 cm² passes what s-wave scattering allows at 300 K, so it only shows that the capture is very fast.", "direct_multiphonon_cross_section_at_300_K_cm²": {"HSE06": 2.7e-13, "DD-r²SCAN": 2e-13, "HISS": 2.2e-13, "r²SCAN": 8.5e-14}, "its_range_among_the_hybrids_in_decades": 0.1, "in_HSE06": {"coupling_eV_per_u½Å": 0.062, "coupling_taken_at": "Al_Si–Sc_Si(0)", "Sommerfeld_factor_at_300_K": 13.0, "coefficient_at_300_K_cm³_per_s": 2.5e-06, "cross_section_cm²": {"150 K": 5.6e-13, "450 K": 1.7e-13}, "its_activation_energy_near_300_K_eV": -0.03}}, "agreement_between_methods": {"the_level_lies": {"in the gap's lower half": "HSE06, DD-r²SCAN, HISS and r²SCAN"}, "the_lower_barrier_on_the_curves_is": {"the hole's": "HSE06, DD-r²SCAN, HISS and r²SCAN"}, "the_electron's_capture_is": {"inverted": "HSE06, DD-r²SCAN, HISS and r²SCAN"}, "the_hole's_capture_is": {"inverted": "HSE06, DD-r²SCAN, HISS and r²SCAN"}, "range_of_λ_among_the_hybrids_as_percent_of_its_mean": 33}, "atoms_in_HSE06": {"orbital_that_takes_the_carrier": "By Löwdin's projections at x = 0.5 and one k-point, which can make like atoms differ, it has 43% on C6 (mostly p), 12% on Sc1 (mostly d), 7% on C9 (mostly p) and 6% on C10 (mostly p), and 8% on the half of the atoms that is furthest from the defect.", "bonds_and_near_distances_that_change_most_Å_from_0_to_-1": ["C3–Sc1 2.885 → 2.955", "C6–Sc1 2.160 → 2.096", "Si1–C6 1.888 → 1.843", "C6–Si2 1.868 → 1.831", "Si3–C6 1.862 → 1.826", "Si2–C8 1.869 → 1.895"], "columns": "atom | place at x = 0, in Å from the defect's middle | move to x = 1, in Å | moments at x = 0 and 1, in μB | Bader charges likewise", "nearest_atoms": ["Sc1 | -0.79 -0.42 1.19 | 0.06 -0.03 0.05 | 0.01 0.13 | 1.79 1.79", "Al1 | 0.79 0.42 -1.19 | -0.01 0.00 0.00 | 0.03 0.03 | 2.37 2.37", "C1 | 2.38 -0.54 -1.78 | 0.00 0.00 -0.01 | 0.02 0.02 | -2.90 -2.90", "C2 | 0.75 2.28 -1.78 | 0.00 0.00 -0.01 | 0.02 0.02 | -2.90 -2.90", "C3 | -0.88 -0.53 -1.69 | 0.00 0.00 -0.02 | -0.01 0.01 | -2.87 -2.89", "C4 | 1.04 0.56 0.78 | 0.02 0.02 -0.02 | 0.45 0.46 | -2.33 -2.35", "C5 | -0.79 -2.46 0.72 | -0.01 -0.02 -0.01 | -0.01 0.01 | -2.71 -2.75", "C6 | -2.64 0.57 0.68 | 0.12 -0.07 0.03 | -0.42 0.01 | -2.36 -2.75", "C7 | -0.79 -0.47 3.37 | 0.01 -0.01 0.04 | 0.00 0.00 | -2.74 -2.76", "Si1 | -2.40 0.42 -1.19 | 0.01 -0.01 0.06 | -0.04 0.00 | 2.86 2.87", "Si2 | -2.34 2.25 1.44 | -0.02 -0.06 -0.04 | -0.03 0.00 | 2.86 2.87", "Si3 | -3.95 -0.52 1.43 | 0.05 0.04 -0.04 | -0.03 0.00 | 2.87 2.88", "C8 | -2.33 2.19 3.30 | 0.00 0.00 -0.01 | 0.00 0.00 | -2.87 -2.86", "C9 | -3.89 3.08 0.78 | 0.00 0.01 0.01 | -0.06 0.00 | -2.80 -2.86", "C10 | -5.45 0.41 0.78 | 0.00 -0.01 0.01 | -0.05 0.00 | -2.81 -2.86"]}, "curves_in_HSE06": {"columns": "x | Q in u½Å | the cell's energy in eV above its own minimum, of Al_Si–Sc_Si(0) | of Al_Si–Sc_Si(-1). Brackets mark a point that the curve leaves out, as one charge's electrons are changing their state there or before it, and a dash one that wasn't obtained.", "points": ["-2.96 | -3.12 | 2.580 | (3.411)", "-2.16 | -2.28 | 1.393 | (2.134)", "-1.42 | -1.50 | 0.604 | (1.282)", "-0.72 | -0.76 | 0.153 | (0.759)", "0.00 | 0.00 | 0.000 | 0.311", "0.25 | 0.26 | 0.017 | 0.178", "0.50 | 0.53 | 0.066 | 0.080", "0.75 | 0.79 | 0.139 | 0.020", "1.00 | 1.05 | (0.215) | 0.000", "1.66 | 1.75 | (0.403) | 0.144", "2.34 | 2.47 | – | 0.603", "3.04 | 3.20 | – | 1.401", "3.77 | 3.97 | – | 2.600"]}, "host_crystal": {"primitive_cell_Å": ["3.0779 0.0000 0.0000", "-1.5390 2.6655 0.0000", "0.0000 0.0000 10.0772"], "supercell_matrix": [[0, 4, 0], [2, -1, -1], [-5, -2, 0]], "nearest_image_Å": 12.3, "means_over_directions_in_r²SCAN": {"optical_permittivity": 6.64, "static_permittivity": 10.0, "mean_longitudinal_optical_phonon_meV": 121}, "masses_of_one_band_and_valley_in_HSE06": {"electron": {"density_of_states": 0.35, "harmonic_mean": 0.34}, "hole": {"density_of_states": 1.6, "harmonic_mean": 0.68}}}, "notes_on_the_results": {"notes_with_values_in_HSE06_unless_they_name_another_method": ["In the search for starts Al_Si–Sc_Si(0) had another spin within 0.1 eV, so its spin is undecided.", "In r²SCAN the search's lowest Al_Si–Sc_Si(0) had a net spin of 2 μB, but that method's values here are at HSE06's spin.", "Al_Si–Sc_Si(0) has opposed moments, and may be a broken-symmetry stand-in for its true spin state.", "In HSE06, DD-r²SCAN and HISS Al_Si–Sc_Si(-1) changes its electronic state on the way to the conduction band, probably as its remaining hole hops to the carrier's atom. Its curve is extended from before that change.", "In HSE06 and DD-r²SCAN the carrier changes its orbital on the defect between the minima. The curves keep to one orbital, so barriers beyond that change are less sure."]}, "run_times": ["HSE06 relaxation and search for lower electronic states in our DFT code, 3 runs (160 atoms): 24 to 102 s each on one H100.", "HSE06 in our DFT code: both charges' relaxations, the points of both curves, and the searches for lower electronic states (160 atoms): 247 s on one H100.", "HSE06 relaxation of the perfect supercell, and band edges in the primitive cell, in our DFT code (160 atoms): 12 s on one H200.", "HSE06 electron–phonon couplings with the band edges in our DFT code (160 atoms): 122 s on one H100.", "DD-r²SCAN in our DFT code: both charges' relaxations, the points of both curves, and the searches for lower electronic states (160 atoms): 279 s on one H100.", "DD-r²SCAN relaxation of the perfect supercell, and band edges in the primitive cell, in our DFT code (160 atoms): 15 s on one H100.", "HISS in our DFT code: both charges' relaxations, the points of both curves, and the searches for lower electronic states (160 atoms): 319 s on one H100.", "HISS relaxation of the perfect supercell, and band edges in the primitive cell, in our DFT code (160 atoms): 33 s on one H200.", "r²SCAN in our DFT code: both charges' relaxations, the points of both curves, and the searches for lower electronic states (160 atoms): 1,171 s on 32 vCPUs (AMD EPYC 9755).", "r²SCAN relaxation of the perfect supercell, and band edges in the primitive cell, in our DFT code (160 atoms): 17 s on 32 vCPUs (AMD EPYC)."]}